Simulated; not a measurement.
{"fragment": "AlH(CH3)2", "formula": "AlC2H7", "covered_by": "Al*, 16 in the cell, or 15.8 a nm²", "face": "RhAl(110)", "about": "Part of a network of reactions for the thermal atomic layer deposition of RhAl on itself. The slab was cut from the crystal at rev-vdW-DF2's lattice (a = 2.990 Å), and is 6.4 Å thick, with its lowest 50% of atoms held and Al and Rh outermost. In rev-vdW-DF2 it had the lowest surface energy of 8 endings of 5 low-index faces that aren't polar, each in its smallest cell, at chemical potentials midway between those of the film's equilibria with its two neighbouring solids. In rev-vdW-DF2's tests of this slab with Cl, CO and an adatom, a finer k-mesh than the energies' moved an energy of adsorption by up to 0.04 eV (2.3%), a wider cell (where the site was the same) by 0.009 eV (0.5%), and more held layers by 0.06 eV (3.7%), where the percentages are of those energies' mean size.", "method": "Plane-wave PAW DFT in our DFT code. rev-vdW-DF2 made the structures and vibrations, from starts that learned potentials proposed, and r²SCAN+rVV10, optB88-vdW and RPBE are single points on those structures. optB88-vdW is close kin to rev-vdW-DF2, so their agreement shows little. RPBE has no dispersion, so it binds large fragments too weakly, to the slab and to each other. A star marks what is adsorbed. Energies are electronic, with no zero-point energy unless they say so. PET-MAD ran with D3 dispersion. The slab is Al32Rh32, with its lowest 32 atoms held, in a cell of 1.01 nm² by 27.5 Å, with a dipole correction. Its k-mesh is 2×2 shifted for structures and 3×3 for energies, which are extrapolated from a Gaussian smearing of 0.2 eV. Each energy had a search for lower electronic states. rev-vdW-DF2's also tested for a magnet, and the other methods have spin only where it found one. In a bond or a structure the slab's atoms are marked (s) and the layer's (l), and z is from the slab's highest atom under the layer alone. Atoms count as bonded within 1.22 times the sum of their covalent radii plus 0.1 Å, and hollows of different stacking aren't told apart. Wavenumbers are with the slab held still, so by the reduced mass the stretch of a bond to one of its atoms is too low, by up to about half where that atom is much the lighter. The layer is held still too, so the stretch of a heavy atom's bond to one of its light atoms can be several times too low. The layer serves as the surface. Its atoms stay near their places in the lowest arrangement found in which all touch the slab, and none of the slab's moves by over about 1.8 Å. Each energy is taken against that layer alone. Whatever the equation names is added to the whole layer. Whether such a layer would form, or last at a process's temperature, isn't tested here.", "the_layer_alone_in_rev-vdW-DF2": {"copies_by_their_bonds": {"Al to 1 Al and 1 Rh": 4, "Al to 1 Al and 2 Rh": 4, "Al to 2 Al and 1 Rh": 4, "Al to 2 Al": 2, "Al to 2 Al and 2 Rh": 2}, "contacts_of_bonding_length_between_copies": {"Al–Al": 48}}, "known_errors": ["Against 9 binding energies of H, O and small molecules on Ru, Rh and Ir, derived from measurements, the mean absolute error was 0.33 eV (29% of the mean size) in rev-vdW-DF2, 0.49 (43%) in r²SCAN+rVV10, 0.33 (29%) in optB88-vdW and 0.29 (25%) in RPBE. In rev-vdW-DF2, all of them were too strong. RPBE's error is mostly that of NH₃ and two alkanes, which it binds too weakly or not at all. In rev-vdW-DF2, 7 differences between them of over 0.2 eV (0.61 on average) were 25% off, and 100% had the right sign. So rev-vdW-DF2 missed our pass mark (0.2 eV and 25%, with differences under 50% off and 85% right in sign). Trends between faces are barely tested. No measured case had a halogen, a precursor or a large ligand, or was on Mo or a compound.", "In all 26 whole reactions that were checked against tabulated enthalpies (of metal halides, carbonyls and RuO₄), all four methods put the way from the gaseous precursor to the film too far uphill, by a mean 1.6 to 1.9 eV a molecule (47% to 57% of the mean size). Their spread doesn't show this error, and how it's shared among the steps is unknown.", "That check is of clean faces. Among spectators only two values were checked, water's binding among O on Ru and CO's barrier to burning among O on Rh (with 0.44 of a layer, against the measured 0.5), and the mean absolute error was 0.18 eV (20% of the mean size) in rev-vdW-DF2, 0.33 (37%) in r²SCAN+rVV10, 0.18 (21%) in optB88-vdW and 0.27 (30%) in RPBE. These are too few for a pass.", "A lower arrangement may exist. A fragment that is no step's reactant has seldom had such a start.", "Of 161 random states and tops on covered faces, a search twice as long from another seed found one lower by over 0.1 eV for 29 (18%), by 1.12 eV at most, and only a higher one for 25. It found one for 1 of the 2 that had none.", "In 14 random cases with no spin in the narrower cells, VASP's r²SCAN+rVV10 gave the saddles' heights over their two ends within 0.008 eV of this program's on average (1.0% of their mean size), and 0.04 eV at worst."], "search": "The learned potential PET-MAD relaxed 112 starts, and then 64 changes to the lowest. The starts brought the free molecule down onto the layer, and as that could bond its centre to the surface, 48 more were docked. Another learned potential relaxed the lowest again, with more starts. DFT relaxed 5 of the proposed structures.", "reaction": "AlH(CH3)2(g) → AlH(CH3)2*", "its_energy_eV": {"covered": {"rev-vdW-DF2": -1.49, "r²SCAN+rVV10": -1.54, "optB88-vdW": -1.56, "RPBE": -0.84, "range": "0.72 eV, 53% of their mean size (0.07 eV without RPBE)", "signs": "agree"}, "clean": {"rev-vdW-DF2": -2.43, "r²SCAN+rVV10": -2.72, "optB88-vdW": -2.36, "RPBE": -1.69}}, "rise_from_the_clean_face_eV": {"rev-vdW-DF2": 0.94, "r²SCAN+rVV10": 1.18, "optB88-vdW": 0.81, "RPBE": 0.86, "range": "0.37 eV, 39% of their mean size (0.37 eV without RPBE)", "signs": "agree"}, "in_rev-vdW-DF2": {"bonded": "Al to 2 Al; H to 1 Al", "bonded_on_the_clean_face": "Al to 2 Al and 2 Rh; H to 1 Rh", "bonds_to_the_slab_Å": {"Al1–Al(l)": [2.78, 2.81], "H10–Al(l)": [1.72]}, "own_bonds_Å": {"Al1–C2": 1.98, "Al1–C6": 1.98, "Al1–H10": 1.8}, "bader_charge_e": -0.29, "bader_charges_e": {"Al1": 2.03, "C2": -0.71, "C6": -0.71}, "work_function_eV": {"the_layer_alone": 4.21, "with_it": 4.37}, "wavenumbers_cm-1": "22 76 86 107 112 133 143 165 204 534 547 580 633 644 671 700 1089 1166 1172 1388 1390 1391 1395 1405 2913 2914 2981 2987 2994 2999", "structure_Å": "Al1 0.00 0.00 4.72; C2 1.77 0.10 5.59; H3 2.34 -0.84 5.47; H4 1.63 0.25 6.67; H5 2.40 0.92 5.22; C6 -1.45 -1.01 5.60; H7 -1.27 -2.09 5.54; H8 -2.46 -0.82 5.19; H9 -1.47 -0.73 6.67; H10 -0.63 1.69 4.66; Al(l) -0.84 2.04 2.98; Al(l) 0.05 -0.30 1.95"}, "notes_on_the_results": {"doubts": ["AlH(CH3)2* on the clean face is 0.44 eV higher in rev-vdW-DF2 in the lowest pose found with no bond past the usual limit."]}, "run_times": ["a search for a fragment's layers with the learned potential PET-MAD (84 atoms): 952 s on 16 vCPUs (AMD EPYC).", "anneals by molecular dynamics, and relaxations with a learned potential, and not DFT (80 atoms): 127 s on one shared H100.", "relaxations with a learned potential, and not DFT, 2 runs (80 to 90 atoms): 1 to 13 s each on one shared H100.", "rev-vdW-DF2 relaxation of a slab in our DFT code, 8 runs (80 to 90 atoms): 39 to 187 s each on 16 vCPUs (AMD EPYC, Intel Xeon).", "rev-vdW-DF2 single point on a slab in our DFT code, with a search for lower electronic states, 5 runs (80 to 90 atoms): 32 to 377 s each on 16 vCPUs (AMD EPYC, Intel Xeon).", "a search for a fragment's poses with the learned potential PET-MAD (90 atoms): 731 s on 16 vCPUs (AMD EPYC).", "r²SCAN+rVV10 single point on a slab in our DFT code, with a search for lower electronic states, 2 runs (80 to 90 atoms): 123 to 458 s each on 16 vCPUs (AMD EPYC, Intel Xeon).", "optB88-vdW single point on a slab in our DFT code, with a search for lower electronic states, 2 runs (80 to 90 atoms): 41 to 44 s each on 16 vCPUs (AMD EPYC).", "RPBE single point on a slab in our DFT code, with a search for lower electronic states, 2 runs (80 to 90 atoms): 55 to 58 s each on 16 vCPUs (AMD EPYC, Intel Xeon).", "rev-vdW-DF2 force constants of an adsorbate by finite differences in our DFT code, 2 runs (90 atoms): 308 to 966 s each on 16 vCPUs (AMD EPYC, Intel Xeon)."]}